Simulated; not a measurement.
{"formula": "MoMnP", "space_group": "Pnma", "property": "Bader charges", "method": {"name": "r²SCAN, with Bader's analysis of the density", "program": "our DFT code", "known_error": "In our tests on over 100 crystals, our DFT code's and VASP's mean charges of an element differed by 0.01 e in the median, and by about 0.3 e at most, in perchlorates, where our DFT code's match a calculation with all the electrons."}, "notes": ["A Bader charge is not an oxidation state: in a salt it's usually smaller, and in an alloy it also counts how the atoms share the space.", "Our own script averages the atoms' charges, and gives any maximum of the density on a bond between two like atoms of a non-metal or metalloid to those atoms.", "Electrons between the atoms, as in an electride, count as an atom's unless the density has a maximum there.", "The remaining notes are on the crystal's structure and ground state.", "r²SCAN can give a metal moments that are too large, or that the real one lacks, and can choose the wrong order."], "structure": {"cell": {"a": 5.844, "b": 3.699, "c": 7.053}, "sites": [["Mo", "4c", 0.0412, 0.25, 0.1687], ["Mn", "4c", 0.1385, 0.25, 0.5544], ["P", "4c", 0.2524, 0.25, 0.8664]], "relaxed_in": "r²SCAN", "starting_structure": "a calculated one, made by putting other elements into a structure from the Materials Project or the Crystallography Open Database and relaxing it with the learned potential PET-OMat"}, "values": {"mean_charges_e": {"Mo": 0.72, "Mn": 0.47, "P": -1.19}, "mean_basin_volumes_Å3": {"Mo": 13.7, "Mn": 9.9, "P": 14.6}}, "ground_state": {"method": "r²SCAN", "program": "our DFT code", "energy_above_hull_meV_per_atom": 9, "magnetic_order": "antiferromagnetic"}, "run_times": {"this_property": ["Our DFT code, r²SCAN single point with Bader charges (12 atoms, 540 k-points, spin-polarised): 70 s on 16 vCPUs (AMD EPYC)."]}}